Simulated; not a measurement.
{"series": "the step H in the O vacancy + H on a nearby anion → the vacancy + H₂, in a cell of charge +2, at the O vacancy of amorphous La₂O₃ in a stack of amorphous La₂O₃ on amorphous SiO₂, by its depth at interface 1, amorphous La₂O₃ under amorphous SiO₂", "what_changes": "its depth, and with it the local bonds and strain, which differ from site to site", "about": "These values are gathered from the members' own records, and the series may have further members that aren't given here. A pair of members is compared in the methods that have both. The methods disagree on it if two put it in opposite orders, each by more than any stated margin, and it's otherwise too close to tell if one is within that margin. Signs are counted likewise. A percentage is null where the mean size is within the margin. Agreement between methods doesn't show that they're right.", "quantities": [{"quantity": "the barrier from the start, in eV", "methods_and_checks": ["Plane-wave PAW DFT, with waves that fade out about a cutoff of 510 eV and end at 561, the one k-point (¼, ¼, ¼) and 0.01 eV of Gaussian smearing. A learned potential proposed each route, and r²SCAN and HSE06 each relaxed its ends and its elastic band, unless a member's note says otherwise. The other hybrids are single points on HSE06's path, and the other functionals on r²SCAN's. Each member has its own lowest route, so the partner atoms can differ, as well as what the series changes. A route has a start and an end. Each is this route's own local minimum, with the reactants or the products side by side, and their lowest form can lie well under it. Against 10 measured activation energies of H₂'s reaction with dangling bonds and of the H's loss, with zero-point terms, HSE06 was 0.35 eV off on average (16% of their size). That missed our marks, but beat predicting no change between like cases. The others' mean misses were: HISS 0.36 eV (17%), r²SCAN 0.39 eV (18%). At the Si and Ge of a channel, its barriers counted from H₂ in the gas were on average 0.33 eV too low (21%), and its energies to free an H atom 0.48 eV too high (18%). Some of the measured barriers count from H₂ dissolved in the oxide, which could move that first error by 0.1 eV (6%) either way. Those are all in Si, SiGe, SiC or SiO₂, and no other material's, passivant's or step's energy was checked."], "members": [{"member": "at a depth of 1.8 Å (O45, which was bonded to four La)", "note": "In HSE06 the program warned that an end may lie above its minimum, which would make the barrier from it too low. In HSE06 an atom over 5 Å away moves by over 0.4 Å between the ends, so the energies may include a change in the stack itself. The two paths differ in whether La8–O195, La10–O195, La34–H196 and La36–H197 change, so some of the functionals' spread may come from that.", "HSE06": 0.66, "HISS": 0.74, "r²SCAN": 0.52}, {"member": "at a depth of 6.1 Å (O158, which was bonded to four La)", "note": "In HSE06 and r²SCAN the end lies under 0.03 eV below the top, and so is hardly a minimum. The two paths differ in whether La6–O176, La20–O126 and La31–H197 change, so some of the functionals' spread may come from that.", "HSE06": 1.2, "HISS": 1.36, "r²SCAN": 1.09}], "agreement": {"margin": 0.05, "all methods": {"on_each_member's_sign": {"agree": 2, "disagree": 0}, "on_each_pair's_order": {"agree": 1, "disagree": 0}}, "HISS against HSE06": {"on_each_member's_sign": {"agree": 2, "disagree": 0}, "on_each_pair's_order": {"agree": 1, "disagree": 0}, "mean_difference": 0.12, "mean_absolute_difference_as_percent_of_the_mean_size": 12.9, "mean_absolute_difference_in_changes_between_members_as_percent_of_their_mean_size": 14.8}, "r²SCAN against HSE06": {"on_each_member's_sign": {"agree": 2, "disagree": 0}, "on_each_pair's_order": {"agree": 1, "disagree": 0}, "mean_difference": -0.125, "mean_absolute_difference_as_percent_of_the_mean_size": 13.4, "mean_absolute_difference_in_changes_between_members_as_percent_of_their_mean_size": 5.6}}}, {"quantity": "the reverse barrier, in eV", "methods_and_checks": ["Plane-wave PAW DFT, with waves that fade out about a cutoff of 510 eV and end at 561, the one k-point (¼, ¼, ¼) and 0.01 eV of Gaussian smearing. A learned potential proposed each route, and r²SCAN and HSE06 each relaxed its ends and its elastic band, unless a member's note says otherwise. The other hybrids are single points on HSE06's path, and the other functionals on r²SCAN's. Each member has its own lowest route, so the partner atoms can differ, as well as what the series changes. A route has a start and an end. Each is this route's own local minimum, with the reactants or the products side by side, and their lowest form can lie well under it. Against 10 measured activation energies of H₂'s reaction with dangling bonds and of the H's loss, with zero-point terms, HSE06 was 0.35 eV off on average (16% of their size). That missed our marks, but beat predicting no change between like cases. The others' mean misses were: HISS 0.36 eV (17%), r²SCAN 0.39 eV (18%). At the Si and Ge of a channel, its barriers counted from H₂ in the gas were on average 0.33 eV too low (21%), and its energies to free an H atom 0.48 eV too high (18%). Some of the measured barriers count from H₂ dissolved in the oxide, which could move that first error by 0.1 eV (6%) either way. Those are all in Si, SiGe, SiC or SiO₂, and no other material's, passivant's or step's energy was checked."], "members": [{"member": "at a depth of 1.8 Å (O45, which was bonded to four La)", "note": "In HSE06 the program warned that an end may lie above its minimum, which would make the barrier from it too low. In HSE06 an atom over 5 Å away moves by over 0.4 Å between the ends, so the energies may include a change in the stack itself. The two paths differ in whether La8–O195, La10–O195, La34–H196 and La36–H197 change, so some of the functionals' spread may come from that.", "HSE06": 0.1, "HISS": 0.14, "r²SCAN": 0.16}, {"member": "at a depth of 6.1 Å (O158, which was bonded to four La)", "note": "In HSE06 and r²SCAN the end lies under 0.03 eV below the top, and so is hardly a minimum. The two paths differ in whether La6–O176, La20–O126 and La31–H197 change, so some of the functionals' spread may come from that.", "HSE06": 0.02, "HISS": 0.02, "r²SCAN": 0.01}], "agreement": {"margin": 0.05, "all methods": {"on_each_member's_sign": {"agree": 1, "disagree": 0, "too_close_to_tell": 1}, "on_each_pair's_order": {"agree": 1, "disagree": 0}}, "HISS against HSE06": {"on_each_member's_sign": {"agree": 1, "disagree": 0, "too_close_to_tell": 1}, "on_each_pair's_order": {"agree": 1, "disagree": 0}, "mean_difference": 0.02, "mean_absolute_difference_as_percent_of_the_mean_size": 33.3, "mean_absolute_difference_in_changes_between_members_as_percent_of_their_mean_size": 50.0}, "r²SCAN against HSE06": {"on_each_member's_sign": {"agree": 1, "disagree": 0, "too_close_to_tell": 1}, "on_each_pair's_order": {"agree": 1, "disagree": 0}, "mean_difference": 0.025, "mean_absolute_difference_as_percent_of_the_mean_size": 58.3, "mean_absolute_difference_in_changes_between_members_as_percent_of_their_mean_size": 87.5}}}, {"quantity": "the reaction energy, in eV", "methods_and_checks": ["Plane-wave PAW DFT, with waves that fade out about a cutoff of 510 eV and end at 561, the one k-point (¼, ¼, ¼) and 0.01 eV of Gaussian smearing. A learned potential proposed each route, and r²SCAN and HSE06 each relaxed its ends and its elastic band, unless a member's note says otherwise. The other hybrids are single points on HSE06's path, and the other functionals on r²SCAN's. Each member has its own lowest route, so the partner atoms can differ, as well as what the series changes. A route has a start and an end. Each is this route's own local minimum, with the reactants or the products side by side, and their lowest form can lie well under it. Against 10 measured activation energies of H₂'s reaction with dangling bonds and of the H's loss, with zero-point terms, HSE06 was 0.35 eV off on average (16% of their size). That missed our marks, but beat predicting no change between like cases. The others' mean misses were: HISS 0.36 eV (17%), r²SCAN 0.39 eV (18%). At the Si and Ge of a channel, its barriers counted from H₂ in the gas were on average 0.33 eV too low (21%), and its energies to free an H atom 0.48 eV too high (18%). Some of the measured barriers count from H₂ dissolved in the oxide, which could move that first error by 0.1 eV (6%) either way. Those are all in Si, SiGe, SiC or SiO₂, and no other material's, passivant's or step's energy was checked."], "members": [{"member": "at a depth of 1.8 Å (O45, which was bonded to four La)", "note": "In HSE06 the program warned that an end may lie above its minimum, which would make the barrier from it too low. In HSE06 an atom over 5 Å away moves by over 0.4 Å between the ends, so the energies may include a change in the stack itself. The two paths differ in whether La8–O195, La10–O195, La34–H196 and La36–H197 change, so some of the functionals' spread may come from that.", "HSE06": 0.56, "HISS": 0.6, "r²SCAN": 0.36}, {"member": "at a depth of 6.1 Å (O158, which was bonded to four La)", "note": "In HSE06 and r²SCAN the end lies under 0.03 eV below the top, and so is hardly a minimum. The two paths differ in whether La6–O176, La20–O126 and La31–H197 change, so some of the functionals' spread may come from that.", "HSE06": 1.18, "HISS": 1.33, "r²SCAN": 1.08}], "agreement": {"margin": 0.05, "all methods": {"on_each_member's_sign": {"agree": 2, "disagree": 0}, "on_each_pair's_order": {"agree": 1, "disagree": 0}}, "HISS against HSE06": {"on_each_member's_sign": {"agree": 2, "disagree": 0}, "on_each_pair's_order": {"agree": 1, "disagree": 0}, "mean_difference": 0.095, "mean_absolute_difference_as_percent_of_the_mean_size": 10.9, "mean_absolute_difference_in_changes_between_members_as_percent_of_their_mean_size": 17.7}, "r²SCAN against HSE06": {"on_each_member's_sign": {"agree": 2, "disagree": 0}, "on_each_pair's_order": {"agree": 1, "disagree": 0}, "mean_difference": -0.15, "mean_absolute_difference_as_percent_of_the_mean_size": 17.2, "mean_absolute_difference_in_changes_between_members_as_percent_of_their_mean_size": 16.1}}}]}